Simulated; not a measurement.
{"formula": "Ba7InBi2O2", "space_group": "I4/mmm", "property": "Bader charges", "method": {"name": "r²SCAN+rVV10, with Bader's analysis of the density", "program": "our DFT code", "known_error": "In our tests on over 100 crystals, our DFT code's and VASP's mean charges of an element differed by 0.01 e in the median, and by about 0.3 e at most, in perchlorates, where our DFT code's match a calculation with all the electrons."}, "notes": ["Sites are numbered by element in the order of the structure's list, and are given only where an element's atoms differ by 0.05 e or more.", "A Bader charge is not an oxidation state: in a salt it's usually smaller, and in an alloy it also counts how the atoms share the space.", "Our own script averages the atoms' charges, and gives any maximum of the density on a bond between two like atoms of a non-metal or metalloid to those atoms.", "Electrons between the atoms, as in an electride, count as an atom's unless the density has a maximum there.", "The values leave out spin–orbit coupling.", "The remaining notes are on the crystal's structure and ground state.", "r²SCAN+rVV10 can give a metal moments that are too large, or that the real one lacks, and can choose the wrong order."], "caution": "The crystal's structure or ground state is in some doubt; see the notes after the results.", "structure": {"cell": {"a": 5.342, "c": 29.72}, "sites": [["Ba", "2a", 0, 0, 0], ["Ba", "4e", 0, 0, 0.1999], ["Ba", "8g", 0, 0.5, 0.0961], ["In", "2b", 0, 0, 0.5], ["Bi", "4e", 0, 0, 0.3192], ["O", "4e", 0, 0, 0.096]], "relaxed_in": "r²SCAN+rVV10", "starting_structure": "a calculated one from the Alexandria database"}, "values": {"mean_charges_e": {"Ba": 1.24, "In": -1.98, "Bi": -1.86, "O": -1.49}, "charges_of_unlike_sites_e": {"Ba1": 1.15, "Ba2": 1.32, "Ba3": 1.22}, "mean_basin_volumes_Å3": {"Ba": 29.9, "In": 56.9, "Bi": 61.7, "O": 17.0}}, "ground_state": {"method": "r²SCAN+rVV10", "program": "our DFT code", "energy_above_hull_meV_per_atom": 13, "magnetic_order": "antiferromagnetic"}, "notes_on_the_results": {"notes": ["The remaining notes are on the crystal's structure and ground state.", "In its magnetic order, a distortion strains the crystal by up to 0.4% and shifts atoms by up to 0.04 Å, which is averaged out in the structure that is given.", "The ground state's bands, in r²SCAN+rVV10, touch or overlap only slightly, and that functional can close a real gap.", "Spin–orbit coupling takes the ground state's density of states at the Fermi level from 0.12 to 0.16 per eV per atom."]}, "run_times": {"this_property": ["Our DFT code, r²SCAN+rVV10 single point with Bader charges, with its SCF unconverged (48 atoms, 144 k-points, spin-polarised): 2.1 h on 16 vCPUs (AMD EPYC).", "Our DFT code, r²SCAN+rVV10 single point with Bader charges (48 atoms, 144 k-points, spin-polarised): 35 min on 32 vCPUs (Intel Xeon).", "Together these used 52 vCPU-hours."]}}